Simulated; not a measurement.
{"formula": "Ni5Cu6", "space_group": "C2/m", "property": "Bader charges", "method": {"name": "r²SCAN, with Bader's analysis of the density", "program": "our DFT code", "known_error": "In our tests on over 100 crystals, our DFT code's and VASP's mean charges of an element differed by 0.01 e in the median, and by about 0.3 e at most, in perchlorates, where our DFT code's match a calculation with all the electrons."}, "notes": ["A Bader charge is not an oxidation state: in a salt it's usually smaller, and in an alloy it also counts how the atoms share the space.", "Our own script averages the atoms' charges, and gives any maximum of the density on a bond between two like atoms of a non-metal or metalloid to those atoms.", "Electrons between the atoms, as in an electride, count as an atom's unless the density has a maximum there."], "caution": "The crystal's structure or ground state is in some doubt; see the notes after the results.", "values": {"mean_charges_e": {"Ni": -0.03, "Cu": 0.03}, "mean_basin_volumes_Å3": {"Ni": 11.0, "Cu": 10.9}}, "structure": {"cell": {"a": 12.727, "b": 3.521, "c": 5.571, "beta": 105.36}, "sites": [["Ni", "2a", 0, 0, 0], ["Ni", "4i", 0.2716, 0, 0.3701], ["Ni", "4i", 0.3631, 0, 0.8143], ["Cu", "4i", 0.0909, 0, 0.4527], ["Cu", "4i", 0.1824, 0, 0.9109], ["Cu", "4i", 0.4536, 0, 0.2689]], "relaxed_in": "r²SCAN", "starting_structure": "a calculated one from the Alexandria database"}, "ground_state": {"method": "r²SCAN", "program": "our DFT code", "energy_above_hull_meV_per_atom": 50, "magnetic_order": "ferromagnetic", "kind_of_order_is_decided_in_this_method": false}, "notes_on_the_results": {"notes": ["The remaining notes are on the crystal's structure and ground state.", "The magnetic order is undecided, since the lowest states are too close to rank with confidence. DFT often gives a metal weak moments that the real one lacks, so this one's may not be real."]}, "run_times": {"this_property": ["Our DFT code, r²SCAN single point with Bader charges (11 atoms, 864 k-points, spin-polarised): 99 s on 16 vCPUs (AMD EPYC)."]}}